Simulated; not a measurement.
{"formula": "Na2CoSe2", "space_group": "Ibam", "property": "lattice thermal conductivity", "of": {"temperature_K": 600}, "method": {"name": "the phonons' Boltzmann equation with three-phonon, four-phonon and isotope scattering but none by spins, and wave-like tunnelling between branches, on forces from r²SCAN", "program": "The DFT code, phono3py 4.13 and FourPhonon 1.3, with our own scripts for the force constants", "known_error": "In our tests near 300 K, some in PBEsol, crystals that were too anharmonic for this method or had imaginary modes came out at 0.3 to 4 times the measured value."}, "notes": ["The crystal is taken as perfectly ordered, and any mixing of its elements on one kind of site, as in a solid solution, would usually lower the conductivity, and greatly if their masses differ widely.", "The forces are those of the antiferromagnetic state that was calculated, at 0 K. Heat that the spins carry is left out, and so is their scattering of phonons. That scattering would lower the lattice's part, above all where the spins are disordered. In our test at 300 K, MnF₂, MnO and MnTe, and NiO and Fe₂O₃ with a U, came out at 0.7 to 1.4 times their measured conductivities, but Cr₂O₃ at 3.4 times.", "Wavevectors q are in the reciprocal axes of the conventional cell. After ≡ comes the shortest equivalent one.", "The remaining notes are on the crystal's structure and ground state.", "r²SCAN can choose the wrong magnetic order, or give one to a crystal that really has none."], "caution": "Some of these results are doubtful; see the notes after them.", "structure": {"cell": {"a": 6.499, "b": 11.786, "c": 5.984}, "sites": [["Na", "8j", 0.1632, 0.3591, 0], ["Co", "4a", 0, 0, 0.25], ["Se", "8j", 0.2097, 0.1127, 0]], "relaxed_in": "r²SCAN", "starting_structure": "a calculated one from the Materials Project"}, "values": {"conductivity_W_per_m_K": null}, "ground_state": {"method": "r²SCAN", "program": "dft", "energy_above_hull_meV_per_atom": 0, "magnetic_order": "antiferromagnetic"}, "notes_on_the_results": {"notes": ["The conductivity isn't settled, since in displacements as large as thermal motion's at 600 K the cubic forces are 38.2% of the harmonic ones, and we trust force constants of the lattice at rest only up to 30%. The fitted force constants give no imaginary phonon.", "Its phonons' widths are on average 11.3% of their frequencies, where we trust this perturbation theory only up to 8%. Without four-phonon scattering, whose calculated rates are unsure once they are so high, the mean width would be 6.0%. The solution itself came to 0.69 W/(m K), as a mean over directions. That and the figures below may be far off, and count as no values. In our tests, crystals that were too anharmonic mostly came out at 0.4 to 0.9 times their measured conductivities, but CuI at 4 times. The force constants were fitted to the forces in 128 randomly displaced supercells, with Born charges found by perturbation theory with PBEsol+U, on the crystal as relaxed in that, with a U of 3.32 eV on Co.", "By direction, the solution came to 0.75 W/(m K) along a, 0.56 along b and 0.75 along c.", "The heat capacity is 1.79 MJ/(m³ K). In displacements as large as classical thermal motion's, the cubic forces are 38% of the harmonic ones. The strongest bonds set that figure, which says little of a loosely held atom. Over all the modes, most of which carry little heat, the phonons' widths are on average 11.3% of their frequencies, and would be 6.0% without four-phonon scattering. Four-phonon collisions make 27% of the scattering of those that carry the heat.", "Half of the heat is carried by phonons below 31 cm⁻¹, and nine tenths below 84, in a spectrum that reaches 255. Half is carried by free paths of over 7.9 nm, in modes that hold 0.67% of the heat capacity. Half is carried by phonons that are faster than 1.7 km/s, and half by those that live longer than 4.0 ps. These medians follow whichever modes still carry the heat, so more scattering can raise them.", "By frequency, in steps of 20 cm⁻¹ from zero, the shares of the heat are 30, 32, 17, 9, 4, 1, 1 and 1%, with 4% above 160. By branch, counted from the lowest at each wavevector, the first 6 carry 26, 28, 25, 4, 3 and 3%, and the other 24 together 11%.", "These are the 8 modes with the largest shares of the heat on this mesh of 990 wavevectors, each with its number of equivalent wavevectors, its frequency, speed and lifetime, and their joint share: branch 2 at q = (0, 1/5, 0), ×2, 10 cm⁻¹, 1.8 km/s, 89 ps, 3.9%; branch 1 at q = (0, 1/5, 0), ×2, 10 cm⁻¹, 1.7 km/s, 75 ps, 3.1%; branch 2 at q = (1/9, 0, 1/11), ×4, 14 cm⁻¹, 1.9 km/s, 35 ps, 2.9%; branch 3 at q = (1/9, 0, 0), ×2, 19 cm⁻¹, 3.3 km/s, 17 ps, 2.5%; branch 3 at q = (1/9, 1/5, 1/11), ×8, 34 cm⁻¹, 3.3 km/s, 5.1 ps, 2.2%; branch 2 at q = (1/9, 0, 0), ×2, 13 cm⁻¹, 2.2 km/s, 31 ps, 2.1%; branch 1 at q = (0, 1/5, 1/11), ×4, 15 cm⁻¹, 2.0 km/s, 24 ps, 2.1%; branch 3 at q = (1/9, 1/5, 0), ×4, 29 cm⁻¹, 3.4 km/s, 7.5 ps, 2.0%. The modes nearest Γ also stand for the longer waves that the mesh misses, so their shares, and those of the lowest frequencies, depend on the mesh. The four-phonon rates are sampled at random, so the lifetime and share of a mode that is scattered mostly that way can be far off.", "It would be 31% higher without four-phonon scattering, the same with one isotope of each element, and the same by relaxation times, which treat every collision as resisting the flow. Tunnelling between modes gives 26% of it, or 0.18 W/(m K), which is left out of the shares of the heat above. Our own correction for the longest sound waves, which phono3py's mesh samples poorly, gives 11% of the conductivity. In grains of 100 nm, whose walls scatter every phonon, it is 0.59 W/(m K), or 86% as much. That includes 0.18 W/(m K) of tunnelling, which was calculated again with the walls' scattering added to the modes' widths. Of the heat in those grains, tunnelling aside, half is carried below 37 cm⁻¹ and nine tenths below 92, and the lowest three branches carry 75%. With tunnelling, the conductivity within such a grain is 0.66 W/(m K) along a, 0.45 along b and 0.67 along c. Tunnelling isn't calculated again for the mean values without four-phonon scattering and with one isotope of each element, but is held at 0.18 W/(m K).", "By the fitted force constants, the lowest optical mode at Γ is 73 cm⁻¹, with 95% of its kinetic energy on Se; and the lowest mode of the waves that double the cell, at the zone-boundary point q = (0, 0, 1) ≡ (0, 1, 0), is 33 cm⁻¹, moving the atoms mostly along c, with 61% of its kinetic energy on Se, 24% on Co and 15% on Na. Under 40 cm⁻¹ the fit can be off by tens of cm⁻¹, and can hide a weak instability. A mode can be low because its atoms are heavy, so these shares needn't show which atom is held most loosely.", "At 600 K its phonons are strongly damped. Heat then also shifts their frequencies, which is left out, and can change the value by a third or more.", "A separate calculation of its harmonic spectrum, by frozen waves, found no imaginary mode at its own wavevectors.", "The remaining notes are on the crystal's structure and ground state.", "Without a U, the gap in r²SCAN of a compound with moments on an open d shell can be several times too narrow."]}, "run_times": {"this_property": ["Drawing of randomly displaced supercells: 1 s on 4 vCPUs (AMD EPYC).", "r²SCAN single point, 132 runs (spin-polarised): from 12 s (30 atoms, 12 k-points) to 77 s (50 atoms, 16 k-points) on 16 vCPUs (AMD EPYC), summing to 61 min.", "PBEsol+U single point, 5 runs (10 atoms, spin-polarised): from 9 s (32 k-points, light settings) to 32 s (200 k-points) on 4 vCPUs (AMD EPYC), summing to 78 s.", "PBEsol+U search for the lowest filling of the orbitals, 2 runs (10 atoms, 16 k-points, spin-polarised, light settings): 8 to 19 s each on 4 vCPUs (AMD EPYC).", "PBEsol+U relaxation (10 atoms, 48 k-points, spin-polarised, 5 steps): 23 s on 4 vCPUs (AMD EPYC).", "PBEsol+U single point with band energies, 2 runs (10 atoms, 200 k-points, spin-polarised): 13 s (bands at 67 k-points) and 20 s (bands at 73 k-points) on 16 vCPUs (AMD EPYC).", "PBEsol+U single point with band energies (10 atoms, 200 k-points, bands at 17 k-points, spin-polarised): 27 s on 4 vCPUs (AMD EPYC).", "PBEsol+U DFPT permittivity and Born charges with their ground state (10 atoms, 72 k-points, further k-points of its own for the field's response, spin-polarised): 48 s on 16 vCPUs (AMD EPYC).", "phono3py and FourPhonon, phonon Boltzmann transport with three-phonon scattering and randomly sampled four-phonon processes, after a fit of force constants to given forces (10 atoms, 990 three-phonon q-points): 4.7 min on 16 vCPUs (AMD EPYC).", "Together these used 18 vCPU-hours."]}}